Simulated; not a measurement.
{"material": "amorphous Ge₁₅Sb₈Te₇₇", "family": "selector and phase-change alloys", "design": {"base": "Te", "second": "Sb", "second_percent": 8, "third": "Ge", "third_percent": 15, "fourth": null, "fourth_percent": 0}, "nominal_atomic_percent": {"Ge": 15.0, "Sb": 8.0, "Te": 77.0}, "method": "One cell of this glass, which learned potentials quenched from the melt and DFT then relaxed. One cell's values scatter about the glass's. The melts were cooled under a load, which was chosen to bring six trial glasses near their measured densities. So fast a quench leaves more disorder than a real glass has, and the composition may really crystallise or unmix. VASP then calculated the cells in r²SCAN+rVV10 at one k-point, without spin. A cell counts as relaxed if no force is over 0.15 eV/Å. A learned potential proposes how the ions follow a strain or a field, and directions in which it slides are pinned. That can leave one cell's modulus a fifth too high. The moduli are Voigt's averages, an upper bound. Neighbours are counted within 0.4 Å of the sum of their covalent radii but not across four-membered rings, and their means are over the atoms. The mean bond length averages each kind of bond's median. The formation energy is from the elements' crystals and molecules, whose runs had their own cutoff and k-meshes, with no correction. The electrons' responses are plain r²SCAN's. The spectrum is of independent electrons on a finer mesh, with the empty bands raised by HSE06's shift. Tauc's line is fitted where α is 100,000 to 400,000 per cm. The index is at 1550 nm, from that spectrum alone. The index leaves out the defects' absorption, below the Tauc gap or under 0.25 eV in r²SCAN. A nearly gapless cell's index can be a fifth from the others'.", "check_against_measurements": {"summary": "Against measurements on chalcogenide films and glasses, this method's mean error, and its root-mean-square error in a change, were: density 3% low and 4% (32 cases, and 1 with no value); Young's modulus 14% low and 20% (32 cases); index 7% high and 11% (18 cases); dielectric constant κ 4% high and 24% (8 cases, and 2 with no value); Tauc gap 22% low and 29% (27 cases). Over amorphous materials of all sorts, they were 1% high and 2% for 50 bond lengths, and 1% high and 13% for 53 coordination numbers. Between like materials the Tauc gap did no better than predicting no change. There were too few cases to judge dielectric constant κ. No formation energy or thermal conductivity was compared.", "properties": {"density": {"bar": "met", "least_change_taken_as_resolved": "10%"}, "Young's modulus": {"bar": "missed, with an error in a change of 20%, against a bar of 13% and 44% for predicting no change", "least_change_taken_as_resolved": "22%"}, "refractive index": {"bar": "missed, with an error in a change of 11%, against a bar of 3.5% and 22% for predicting no change", "least_change_taken_as_resolved": "13%"}, "mean bond length": {"bar": "missed, with an error in a change of 2.7% among films, against a bar of 2% and 22% for predicting no change", "least_change_taken_as_resolved": "4%"}, "mean coordination number": {"bar": "missed, with an error in a change of 13% (15% among films), against a bar of 10% and 69% for predicting no change", "least_change_taken_as_resolved": "17%"}}, "failed": {"Tauc gap, between like materials": "an error in a change of 29%, against a bar of 9% and 24% for predicting no change"}}, "atoms_in_the_cell": {"Ge": 15, "Sb": 8, "Te": 77}, "density_g_per_cm3": 5.68, "youngs_modulus_gpa": 21.901, "mean_coordination": 2.64, "mean_bond_length_angstrom": 2.793, "formation_energy_ev_per_atom": 0.065, "refractive_index": 4.842, "tauc_gap_ev": 0.512, "bulk_modulus_gpa": 17.982, "shear_modulus_gpa": 8.443, "hse06_gap_between_levels_at_gamma_ev": 0.382, "failures": ["It gave no response to a field. Its gap in r²SCAN is under 0.25 eV, which is too narrow for a finite field."], "structure_from_the_learned_potential": {"cubic_cell_side_angstrom": 14.977, "positions_angstrom": {"Ge": [[2.372, 6.908, 6.585], [12.566, 4.637, 9.536], [9.895, 9.328, 13.052], [2.354, 3.806, 2.92], [6.706, 1.565, 13.372], [7.702, 14.616, 2.097], [1.122, 9.227, 2.955], [13.163, 7.45, 5.314], [1.351, 10.388, 5.143], [2.971, 4.317, 13.8], [13.569, 13.577, 13.402], [1.273, 2.777, 12.85], [6.239, 3.529, 2.04], [4.952, 4.46, 5.925], [6.902, 1.326, 5.921]], "Sb": [[14.754, 13.26, 1.968], [4.797, 11.059, 3.366], [11.949, 13.623, 8.39], [8.43, 12.52, 5.994], [7.45, 14.445, 9.605], [0.963, 13.866, 10.568], [4.606, 13.179, 7.186], [8.226, 12.755, 13.374]], "Te": [[4.39, 6.723, 4.764], [11.058, 4.343, 11.627], [3.629, 4.156, 8.185], [6.85, 11.675, 8.341], [9.04, 10.753, 2.394], [5.879, 13.933, 12.054], [14.039, 6.788, 9.882], [7.866, 3.852, 14.609], [2.807, 0.859, 12.126], [0.975, 13.465, 14.388], [3.927, 5.155, 1.113], [14.073, 11.876, 9.304], [1.214, 4.557, 6.785], [3.385, 9.064, 1.709], [5.128, 1.013, 0.803], [12.977, 4.656, 5.556], [10.942, 11.173, 14.604], [7.743, 8.398, 14.238], [9.606, 5.224, 3.434], [6.216, 9.655, 12.25], [7.482, 4.225, 6.591], [7.495, 9.83, 4.599], [12.413, 2.08, 2.454], [14.936, 4.658, 0.722], [10.622, 6.046, 0.005], [3.715, 10.383, 13.429], [14.911, 1.196, 3.234], [0.39, 10.043, 13.077], [12.348, 8.476, 8.42], [2.067, 9.825, 9.357], [0.981, 4.353, 10.731], [6.343, 7.857, 8.248], [11.02, 4.65, 7.448], [6.621, 11.913, 0.974], [7.015, 5.263, 9.157], [8.936, 0.225, 14.637], [10.072, 13.231, 11.164], [12.95, 11.181, 12.223], [8.374, 2.083, 3.285], [9.507, 10.272, 10.618], [7.007, 6.062, 2.858], [4.754, 3.482, 12.046], [3.298, 7.2, 9.09], [2.228, 1.565, 1.414], [8.881, 8.225, 7.01], [9.952, 13.321, 3.33], [5.96, 13.782, 4.729], [0.382, 8.688, 6.871], [13.629, 0.392, 11.493], [0.341, 6.818, 3.571], [9.189, 0.238, 7.162], [14.26, 2.685, 9.172], [1.402, 0.329, 8.248], [13.346, 0.387, 6.477], [3.802, 10.315, 5.976], [0.204, 7.221, 14.178], [11.687, 7.438, 12.822], [5.237, 0.827, 8.335], [2.823, 13.171, 2.774], [6.509, 5.585, 12.954], [4.42, 2.528, 4.327], [12.202, 14.023, 0.585], [4.424, 13.406, 14.822], [10.593, 1.651, 11.018], [3.801, 11.467, 10.783], [10.84, 7.789, 3.642], [2.457, 6.604, 12.625], [2.166, 14.227, 5.4], [12.74, 6.505, 1.785], [12.72, 10.554, 4.207], [14.83, 12.515, 5.394], [14.063, 10.29, 1.679], [7.893, 2.212, 10.703], [11.032, 11.362, 6.974], [11.024, 1.071, 4.83], [14.0, 2.571, 14.081], [9.969, 7.501, 9.524]]}}, "structure_relaxed_by_dft": {"cubic_cell_side_angstrom": 15.147, "positions_angstrom": {"Ge": [[2.347, 6.984, 6.87], [12.798, 4.579, 9.834], [9.892, 9.193, 13.273], [2.448, 3.881, 2.435], [6.943, 1.507, 13.379], [7.947, 14.581, 1.789], [0.683, 9.584, 3.23], [13.12, 7.648, 5.658], [1.158, 10.618, 5.44], [3.2, 4.364, 13.737], [13.985, 13.47, 13.546], [1.491, 2.695, 12.996], [6.29, 3.766, 1.752], [4.83, 4.492, 6.002], [6.841, 1.471, 5.626]], "Sb": [[14.679, 13.441, 2.085], [4.334, 11.261, 3.196], [11.814, 13.962, 8.498], [8.553, 12.723, 5.948], [7.836, 14.646, 9.674], [1.271, 13.963, 10.829], [4.72, 13.549, 7.21], [8.362, 12.725, 13.323]], "Te": [[4.102, 6.773, 4.906], [11.45, 4.292, 12.026], [3.599, 4.092, 8.287], [7.014, 11.975, 8.275], [9.365, 10.722, 2.166], [6.086, 14.118, 11.994], [14.238, 6.755, 10.295], [8.04, 3.797, 14.712], [3.047, 0.712, 12.397], [1.041, 13.122, 14.887], [4.146, 5.375, 0.832], [14.366, 12.031, 9.482], [1.135, 4.689, 7.104], [2.822, 9.289, 1.794], [5.241, 0.862, 1.08], [13.114, 4.896, 5.874], [10.808, 11.294, 14.589], [7.859, 8.117, 14.58], [9.723, 4.91, 3.409], [6.349, 9.55, 12.523], [7.405, 4.444, 6.551], [7.634, 10.162, 4.589], [12.438, 2.488, 2.527], [0.101, 4.535, 0.902], [10.534, 6.156, 0.151], [3.822, 10.638, 13.503], [14.76, 1.572, 3.75], [0.436, 9.771, 12.964], [12.538, 8.668, 9.117], [2.237, 9.94, 9.441], [1.037, 4.176, 10.815], [6.341, 8.212, 8.02], [11.139, 4.733, 7.787], [6.815, 12.059, 0.691], [7.06, 5.745, 8.996], [9.129, 0.059, 14.544], [10.479, 13.462, 10.996], [13.375, 11.182, 12.04], [8.574, 2.05, 2.795], [8.976, 9.65, 10.825], [7.262, 6.101, 2.796], [5.008, 3.523, 12.002], [3.622, 7.459, 9.219], [2.527, 1.598, 0.973], [8.991, 8.566, 6.626], [10.079, 13.31, 3.056], [6.119, 14.009, 4.715], [0.354, 8.722, 7.093], [14.081, 0.255, 11.785], [15.012, 7.129, 3.685], [9.574, 0.266, 7.298], [14.414, 2.564, 9.268], [1.859, 0.401, 8.642], [13.401, 0.689, 6.031], [3.731, 10.577, 5.873], [0.165, 7.088, 14.395], [11.839, 7.475, 13.205], [5.682, 0.957, 8.177], [2.566, 13.482, 3.054], [6.751, 5.582, 12.948], [4.485, 2.436, 4.479], [12.387, 14.151, 0.336], [4.602, 13.553, 14.861], [11.004, 1.571, 11.493], [4.031, 11.547, 10.87], [10.788, 7.61, 3.913], [2.344, 6.633, 12.655], [2.017, 14.464, 5.786], [12.593, 7.335, 1.773], [12.393, 11.001, 5.106], [14.749, 12.751, 5.856], [13.752, 10.69, 2.117], [8.329, 2.162, 10.983], [10.931, 11.412, 7.529], [10.869, 1.21, 4.536], [14.513, 2.32, 14.411], [10.082, 7.381, 9.412]]}}, "run_times": ["melt and quench on a learned NEP in LAMMPS, and an anneal on PET-MAD-S 1.6, 6 runs (100 atoms): 1,085 to 1,321 s each on 4 vCPUs (AMD EPYC).", "r²SCAN+rVV10 relaxation in VASP, 6 runs (100 atoms): 584 to 5,148 s each on 16 vCPUs (AMD EPYC, Intel Xeon).", "r²SCAN response to a field in VASP, with no result, 2 runs: 140 to 162 s each on 16 vCPUs (AMD EPYC).", "r²SCAN+rVV10 elastic constants in VASP, 5 runs (100 atoms): 693 to 1,786 s each on 16 vCPUs (AMD EPYC, Intel Xeon).", "HSE06 levels in VASP, 3 runs (100 atoms): 282 to 324 s each on 16 vCPUs (AMD EPYC).", "r²SCAN optical spectrum in VASP, 3 runs (100 atoms): 753 to 1,249 s each on 16 vCPUs (AMD EPYC, Intel Xeon).", "r²SCAN response to a field in VASP (100 atoms): 10,703 s on 16 vCPUs (AMD EPYC).", "r²SCAN+rVV10 force constants in VASP (100 atoms): 614 s on 16 vCPUs (Intel Xeon)."]}